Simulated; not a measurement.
{"formula": "Ba2SrGa2Si2", "space_group": "Immm", "property": "plasma frequency and Fermi velocity", "method": {"name": "r²SCAN", "program": "The DFT code and BoltzTraP2 26.3.1", "known_error": "In our tests on 28 metals, its plasma frequencies missed the measured ones by 13% in the median and were mostly too high, most of all in the magnets Fe and FeSn, at 1.7 and 2.6 times the measured."}, "notes": ["BoltzTraP2 interpolated the bands from 477 irreducible k-points. The sums over the Fermi surface are at 300 K, without spin–orbit coupling. The plasma frequency is Drude's, unscreened. All electrons are taken to have one mean free path λ, which isn't calculated. Correlations that make electrons heavier are left out."], "structure": {"cell": {"a": 4.223, "b": 4.905, "c": 19.766}, "sites": [["Ba", "4i", 0, 0, 0.1826], ["Sr", "2b", 0, 0.5, 0.5], ["Ga", "4j", 0.5, 0, 0.4385], ["Si", "4i", 0, 0, 0.3708]], "relaxed_in": "r²SCAN", "starting_structure": "a calculated one, made by putting other elements into a structure from the Materials Project or the Crystallography Open Database and relaxing it with the learned potential PET-OMat"}, "values": {"plasma_frequency_eV": 2.27, "rms_fermi_velocity_1e5_m_per_s": 4.53, "resistivity_times_mean_free_path_1e-16_ohm_m2": 44.1, "lowest_plasma_frequency_eV": 0.7, "highest_plasma_frequency_eV": 3.2, "resistivity_times_mean_free_path_along_best_axis_1e-16_ohm_m2": 23.0, "resistivity_times_mean_free_path_along_worst_axis_1e-16_ohm_m2": 435}, "ground_state": {"method": "r²SCAN", "program": "dft", "energy_above_hull_meV_per_atom": 2, "magnetic_order": "none"}, "notes_on_the_results": {"notes": ["The plasma frequency is 3.20 eV along a, 2.16 along b and 0.70 along c, with a root mean square of 2.27. On their own k-mesh, these sums have 0.28 states per eV and atom at the Fermi level.", "The resistivity times λ is 23.0 × 10⁻¹⁶ Ω m² along a, 45.2 along b and 435 along c, with a harmonic mean of 44.1."]}, "run_times": {"this_property": ["r²SCAN single point with band energies (7 atoms, 243 k-points, bands at 73 k-points): 17 s on 4 vCPUs (AMD EPYC).", "r²SCAN single point with band energies, 4 runs (7 atoms, 243 k-points): from 7 s (bands at 186 k-points) to 12 s (bands at 477 k-points) on 16 vCPUs (AMD EPYC), summing to 41 s.", "BoltzTraP2, band interpolation and Boltzmann transport, 3 runs (7 atoms, 3 bands): from 3 s (73 irreducible k-points) to 4 s (477 irreducible k-points) on 4 vCPUs (AMD EPYC), summing to 10 s.", "Together these used 13 vCPU-minutes."]}}